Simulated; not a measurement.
{"property": "core-level binding energies and their shifts (XPS)", "surface": "bare cubic TaN(100), distorted", "species": "Ti(OiPr)4 (tetraisopropoxotitanium), adsorbed whole. Its Ti is bonded to 1 N of the surface; 4 of its O are each bonded to 1 Ta of the surface.", "structure_from": "r²SCAN+rVV10 in our DFT code relaxed it, after a search with a learned potential. It's the lowest structure found in which the adsorbate stays whole, and its reactions, which may lead lower, weren't searched for. In that functional it lies at -5.35 eV from the clean slab and the free adsorbate.", "series": ["Core levels after adsorption of compounds of Ti on bare cubic TaN(100), distorted, changing the ligands"], "slab": "The slab was cut from the bulk crystal, with 3 atomic layers. The lowest is held at the bulk's places. The best arrangements from annealing with the learned potential PET-MAD-S were at most 0.01 eV lower in DFT. Here its cell has 48 Ta, 48 N, Ti, 12 C, 4 O and 28 H in all, on 1.54 nm², which makes 0.65 of the added species per nm². Real cubic TaN has vacancies. This perfect, thin slab distorts, which lifts one top N in four and lowers the energy by about 0.17 eV for each top Ta. That pattern is this cell's, not a measured one, and an adsorbate can change it. The clean face is metastable, as a rearranged form of a slab of 64 atoms lies about 0.9 eV lower in r²SCAN+rVV10.", "definition": "A binding energy is the energy that takes one electron out of that atom's core shell, with the other electrons relaxed and the nuclei held, as in the main line of an X-ray photoelectron spectrum (XPS). It counts from the Fermi level. For a shift from a gas, the clean face's work function is added. A shift is this line less the other, so that a positive one is a higher binding energy. Its initial-state part is the change in the depth of the shell's Kohn–Sham level without a hole, and its final-state part is the rest, which is negative where the hole is better screened. Satellites, multiplets and vibrations are left out.", "method": "Plane-wave PAW DFT in VASP 6.6.1, in r²SCAN, RPBE and PBEsol, all on that one structure, with a cutoff of 450 eV, real-space projectors, Gaussian smearing of 0.15 eV, a Γ-centred 3×3 mesh, and the Coulomb kernel cut off across the vacuum. The PAW files are Ta_pv, N_GW, Ti_sv, C, O and H. Each energy is the difference of two self-consistent total energies, with and without the hole (ΔSCF). The hole is spherical and has no spin, and the rest of the core is frozen. The runs have no spin. The electron goes to the Fermi level. Our own classical correction, for a charge and its mirror image with the calculated dipole, takes out the repulsion of the hole's periodic images. Charges are Bader's, from critic2, and count the hole's own. They're only a rough guide to a shift, since a hole makes its atom's basin swell, and the border between two atoms of one element moves easily. So a species' gain of Bader electrons overstates what the hole draws from the slab, most of all where its atom is bonded to the surface. A bond here is a distance within about 0.4 Å of the sum of two covalent radii.", "scale": "The calculation gives only differences, so each functional is made to match one measured line of each element, which no shift depends on: Ti 2p3/2 at 453.8 eV from the Fermi level in titanium (as given by the X-Ray Data Booklet); O 1s at 539.9 eV in H2O gas (as given by Ozaki et al., 2016); C 1s at 290.84 eV in CH4 gas (as given by Wang and Chong, 2025); Ta 4f7/2 at 21.6 eV from the Fermi level in tantalum (as given by the X-Ray Data Booklet); N 1s at 405.52 eV in NH3 gas (as given by Jana and Herbert, 2023).", "known_errors": "Our lab check was on faces of metals, clean and with atoms or small molecules. r²SCAN missed 19 measured shifts of the substrate's own top atoms by 0.07 eV on average, or 20% of their mean size (RPBE by 0.06 eV and PBEsol by 0.06 eV), and by 0.1 at most, and had the right sign in 15 of the 15 of 0.2 eV or more. It missed 34 binding energies by 0.20 eV on average, or 0.05% (RPBE by 0.26 eV and PBEsol by 0.27 eV), and by 0.7 at most. In a change of those from one species or surface to another it missed by 0.29 eV, or 23% of the changes' mean size. That met our own marks. It had no case like this one, with such a species on this sort of substrate, so these values' errors may be larger. A transition metal's own line in a compound is less sure: r²SCAN missed 6 measured shifts of Ti, Cr, Fe and Co between gases by 0.45 eV on average, or 18% (HSE06 by 0.30 eV). The scale of Ti and Ta is set in a metallic crystal, and carries over to other materials less well. On such scales r²SCAN's binding energies of gases were off from measurements by -0.1 to +0.1 eV for Sn, -1.2 to -0.3 eV for Ti, -1.1 to -0.3 eV for Cr, +0.3 to +0.4 eV for Fe and +0.2 to +0.9 eV for Co (at most 0.3%), and no other element was tested. A distance between such a line and another element's has that error too, and shifts between like compounds should be surer. On the molecules by which we chose the PAW files, r²SCAN's shifts differed on average from those of all-electron PySCF, whose whole core relaxes, by 0.09 eV for Ti (3%; 3 molecules; 0.10 eV in the final-state part alone), 0.03 eV for O (2%; 8 molecules; 0.05 eV in the final-state part alone), 0.05 eV for C (1%; 10 molecules; 0.03 eV in the final-state part alone), 0.19 eV for Ta (6%; 3 molecules; 0.07 eV in the final-state part alone) and 0.04 eV for N (1%; 8 molecules; 0.02 eV in the final-state part alone). In tests on Al, Cu or Ru, a line moved by 0.02 eV on average and 0.07 at most with the holes twice as far apart, at the same coverage (6 holes, in PBEsol); by 0.01 eV on average and 0.02 at most with a finer k-mesh (6 holes, in PBEsol); by 0.04 eV on average and 0.14 at most with a cutoff of 600 eV and exact projectors (6 holes, in r²SCAN). At the top of a tall species the holes' distance moved one by 0.11 eV. No thicker slab of a metal was tested. No shift of a surface species from a free molecule was checked against measurements, and such a one also has the error of the face's vacuum level. The lines are for this coverage, and include the field of the species in the other cells. In three PBEsol tests outside metals, a quarter of the coverage moved a line by 0.14 to 0.37 eV, or 14 to 27% of the species' change to the vacuum level. A line also depends on its structure: bonds 0.02 Å shorter moved one molecule's Hf 4f by 0.22 eV.", "substrate": {"about": "Its own lines are of a hole in a supercell of 128 atoms of the bulk crystal, at the slab's calculated lattice. The scales' crystals have lattices of their own, so even a pure metal's line can differ a little from the one that sets its scale.", "doubt": "Ta's levels in the clean slab's middle lie 0.8 eV higher than the bulk's, from the Fermi level in r²SCAN. So the slab is probably too thin, or too distorted, and its lines and shifts may be off by as much.", "binding_energy_eV": {"Ta 4f7/2": {"r²SCAN": 24.02, "RPBE": 23.92, "PBEsol": 23.89}, "N 1s": {"r²SCAN": 398.42, "RPBE": 398.45, "PBEsol": 398.64}}, "clean_face's_work_function_eV": {"r²SCAN": 3.28, "RPBE": 3.18, "PBEsol": 3.49}, "work_function_with_the_species_in_r²SCAN_eV": 2.4}, "lines": [{"line": "Ti 2p3/2", "atom": "Ti1", "which_is": "Ti in Ti(OiPr)4, bonded to 4 O, and to N of the surface", "atoms_like_it_with_itself": 1, "bond_lengths_ang": {"O": [2.02, 2.03, 2.09, 2.12], "surface N": [2.0]}, "height_over_the_clean_face's_outermost_heavy_atom_ang": 1.4, "doubt": "So cases with and without spin compare poorly.", "binding_energy_eV": {"PBEsol": 454.87}, "shifts": [{"from": "free Ti(OiPr)4's Ti bonded to 4 O", "eV": {"RPBE": -3.98, "PBEsol": -3.62}, "initial-state_part_in_r²SCAN_eV": -0.47, "final-state_part_in_r²SCAN_eV": -3.71}], "in_r²SCAN": {"bader_charge_without_and_with_the_hole_e": [1.78, 1.44], "species'_gain_of_bader_electrons_with_the_hole": 1.24, "correction_for_the_hole's_images_already_included_eV": 0.0}}, {"line": "O 1s", "atom": "O2", "which_is": "O in Ti(OiPr)4, bonded to C and Ti, and to Ta of the surface", "atoms_like_it_with_itself": 4, "bond_lengths_ang": {"C": [1.43], "Ti": [2.09], "surface Ta": [2.12]}, "height_over_the_clean_face's_outermost_heavy_atom_ang": 1.5, "doubt": "With a hole in every cell the work function is under 2 eV, so the species probably draws too many electrons. In one such test, putting the holes twice as far apart cut those by 30%, and the line by 0.11 eV.", "binding_energy_eV": {"r²SCAN": 532.16, "RPBE": 532.09, "PBEsol": 532.2}, "shifts": [{"from": "free Ti(OiPr)4's O bonded to C and Ti", "eV": {"r²SCAN": -0.88, "RPBE": -0.91, "PBEsol": -0.74}, "initial-state_part_in_r²SCAN_eV": 0.91, "final-state_part_in_r²SCAN_eV": -1.79}], "in_r²SCAN": {"bader_charge_without_and_with_the_hole_e": [-1.24, -0.75], "species'_gain_of_bader_electrons_with_the_hole": 0.56, "range_of_the_like_atoms'_initial-state_shifts_from_this_one_eV": [-0.04, 0.28], "correction_for_the_hole's_images_already_included_eV": -0.02}}, {"line": "C 1s", "atom": "C3", "which_is": "C in Ti(OiPr)4, bonded to H, O and 2 C", "atoms_like_it_with_itself": 4, "bond_lengths_ang": {"H": [1.1], "O": [1.43], "C": [1.52, 1.52]}, "height_over_the_clean_face's_outermost_heavy_atom_ang": 2.5, "doubt": "With a hole in every cell the work function is under 2 eV, so the species probably draws too many electrons. In one such test, putting the holes twice as far apart cut those by 30%, and the line by 0.11 eV.", "binding_energy_eV": {"r²SCAN": 287.41, "RPBE": 287.29, "PBEsol": 287.24}, "shifts": [{"from": "free Ti(OiPr)4's C bonded to H, O and 2 C", "eV": {"r²SCAN": -1.06, "RPBE": -1.15, "PBEsol": -1.05}, "initial-state_part_in_r²SCAN_eV": 0.76, "final-state_part_in_r²SCAN_eV": -1.82}], "in_r²SCAN": {"bader_charge_without_and_with_the_hole_e": [0.59, -0.56], "species'_gain_of_bader_electrons_with_the_hole": 0.55, "range_of_the_like_atoms'_initial-state_shifts_from_this_one_eV": [-0.01, 0.09], "correction_for_the_hole's_images_already_included_eV": -0.03}}, {"line": "C 1s", "atom": "C4", "which_is": "C in Ti(OiPr)4, bonded to 3 H and C", "atoms_like_it_with_itself": 8, "bond_lengths_ang": {"H": [1.09, 1.09, 1.09], "C": [1.52]}, "height_over_the_clean_face's_outermost_heavy_atom_ang": 2.8, "doubt": "With a hole in every cell the work function is under 2 eV, so the species probably draws too many electrons. In one such test, putting the holes twice as far apart cut those by 30%, and the line by 0.11 eV.", "binding_energy_eV": {"r²SCAN": 285.81, "RPBE": 285.72, "PBEsol": 285.6}, "shifts": [{"from": "free Ti(OiPr)4's C bonded to 3 H and C", "eV": {"r²SCAN": -1.06, "RPBE": -1.19, "PBEsol": -1.08}, "initial-state_part_in_r²SCAN_eV": 0.81, "final-state_part_in_r²SCAN_eV": -1.87}], "in_r²SCAN": {"bader_charge_without_and_with_the_hole_e": [0.08, -1.1], "species'_gain_of_bader_electrons_with_the_hole": 0.53, "range_of_the_like_atoms'_initial-state_shifts_from_this_one_eV": [-0.18, 0.24], "correction_for_the_hole's_images_already_included_eV": -0.03}}, {"line": "Ta 4f7/2", "atom": "Ta5", "which_is": "surface Ta bonded to 5 N, and to O of the species", "atoms_like_it_with_itself": 4, "bond_lengths_ang": {"N": [2.2, 2.24, 2.25, 2.27, 2.31], "species O": [2.1]}, "height_over_the_clean_face's_outermost_heavy_atom_ang": -0.5, "binding_energy_eV": {"r²SCAN": 23.96, "RPBE": 23.83, "PBEsol": 23.79}, "shifts": [{"from": "the substrate's own line", "eV": {"r²SCAN": -0.07, "RPBE": -0.09, "PBEsol": -0.1}, "initial-state_part_in_r²SCAN_eV": -0.22, "final-state_part_in_r²SCAN_eV": 0.15}], "in_r²SCAN": {"bader_charge_without_and_with_the_hole_e": [1.92, 1.45], "range_of_the_like_atoms'_initial-state_shifts_from_this_one_eV": [-0.03, 0.3], "correction_for_the_hole's_images_already_included_eV": 0.0}}, {"line": "N 1s", "atom": "N6", "which_is": "surface N bonded to 5 Ta, and to Ti of the species", "atoms_like_it_with_itself": 1, "bond_lengths_ang": {"Ta": [2.16, 2.17, 2.18, 2.23, 2.24], "species Ti": [2.0]}, "height_over_the_clean_face's_outermost_heavy_atom_ang": -0.6, "binding_energy_eV": {"r²SCAN": 398.26, "RPBE": 398.31, "PBEsol": 398.5}, "shifts": [{"from": "the substrate's own line", "eV": {"r²SCAN": -0.16, "RPBE": -0.14, "PBEsol": -0.14}, "initial-state_part_in_r²SCAN_eV": -0.27, "final-state_part_in_r²SCAN_eV": 0.11}], "in_r²SCAN": {"bader_charge_without_and_with_the_hole_e": [-1.82, -1.5], "correction_for_the_hole's_images_already_included_eV": 0.0}}], "agreement_of_the_functionals": {"shifts_whose_sign_they_agree_on": 5, "shifts_whose_sign_they_disagree_on": 0, "other_shifts_within_0.1_eV_of_zero_in_one_or_more": 1, "their_mean_span": "0.17 eV, or 14% of the shifts' mean size"}, "clean_face's_top_atoms'_binding_energies_in_r²SCAN_eV": ["N bonded to 5 Ta, 0.0 Å deep: 397.65", "Ta bonded to 5 N, 0.7 Å deep: 23.85", "N bonded to 5 Ta, 0.6 Å deep: 397.33"], "structure": {"about": "In Å, with z along the outward normal. The atoms with lines are numbered, and the rest of the species and the slab's nearest atoms follow.", "cell_ang": [[12.409, 0.0, 0.0], [0.0, 12.409, 0.0], [0.0, 0.0, 20.0]], "atoms": ["Ti1 0.00 0.00 0.00", "O2 1.49 1.45 0.10", "C3 2.49 1.49 1.13", "C4 3.40 -2.16 1.43", "Ta5 -1.43 -1.44 -1.89", "N6 0.29 0.00 -1.98", "C -2.89 -2.99 1.35", "C -2.46 -1.54 1.18", "C -1.98 -0.97 2.51", "O -1.41 -1.43 0.21", "H -3.20 -3.41 0.39", "H -2.07 -3.59 1.74", "H -3.73 -3.04 2.05", "H -3.30 -0.94 0.81", "H -1.25 -1.63 2.97", "H -1.54 0.02 2.38", "H -2.82 -0.87 3.20", "C 2.01 -2.51 0.93", "C 1.05 -2.83 2.06", "O 1.52 -1.48 0.07", "H 4.06 -1.89 0.60", "H 3.38 -1.32 2.13", "H 3.85 -3.02 1.94", "H 2.11 -3.42 0.32", "H 0.07 -3.06 1.65", "H 1.42 -3.70 2.61", "H 0.96 -2.01 2.76", "C 1.90 0.92 2.41", "C 2.98 2.90 1.37", "H 2.68 0.77 3.16", "H 1.16 1.60 2.83", "H 1.43 -0.05 2.24", "H 3.32 0.85 0.80", "H 2.15 3.55 1.67", "H 3.44 3.32 0.47", "H 3.73 2.90 2.16", "C -1.10 2.90 2.08", "C -2.01 2.49 0.95", "C -3.40 2.09 1.42", "O -1.43 1.44 0.16", "H -1.51 3.78 2.59", "H -0.11 3.16 1.69", "H -0.99 2.11 2.82", "H -2.12 3.35 0.28", "H -3.93 2.97 1.81", "H -3.99 1.70 0.59", "H -3.36 1.33 2.20", "Ta -1.42 1.44 -1.92", "Ta 1.68 -1.66 -2.02", "Ta 1.68 1.68 -2.00", "Ta -0.12 0.00 -4.10", "N -3.10 0.00 -1.97", "N 0.05 -3.13 -1.83", "N -1.48 -1.74 -4.14", "N -3.03 -3.11 -1.97", "N 3.22 3.17 -1.88", "N -3.03 3.11 -1.97", "N 3.21 -3.17 -1.87", "Ta -4.68 1.66 -2.08", "Ta -7.52 -1.62 -2.08", "Ta 1.53 -4.77 -2.08", "Ta -1.32 4.79 -2.06", "N 3.26 0.01 -1.95", "N 1.61 1.35 -4.22", "N 0.05 3.14 -1.81", "N 1.61 -1.35 -4.23", "Ta -2.85 -0.01 -4.18", "Ta -4.69 -4.56 -2.07", "Ta 4.86 4.57 -2.08", "N -6.12 -3.11 -1.37", "Ta 0.25 -3.10 -4.09"]}, "run_times": ["the ground state of a slab in VASP, in PBEsol and then RPBE and then r²SCAN (141 atoms): 3,772 s on 16 vCPUs (AMD EPYC).", "a core hole of a slab in VASP, in PBEsol and then RPBE and then r²SCAN, 6 runs (141 atoms): 3,481 to 5,549 s each on 16 vCPUs (AMD EPYC)."]}